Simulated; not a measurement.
{"formula": "Rb2Sr2(CO3)3", "space_group": "I2_13", "property": "refractive index and optical absorption", "method": {"name": "r²SCAN by independent particles, moved to HSE06's gap, without excitons, local fields, phonons or spin–orbit coupling", "program": "dft", "known_error": "In our tests on 54 crystals with direct gaps over 1.2 eV, it missed the refractive index measured below the gap by 3% on average, while Abbe numbers were about a quarter too high, and absorption near the edge was often only half the measured."}, "notes": ["The onsets share the error of HSE06's gap. In our tests on 19 crystals other than halides to which it gave over 6 eV, HSE06 missed the measured gap, mostly an edge of absorption, by 0.65 eV on average, and was usually too narrow.", "The remaining notes are on the crystal's structure and ground state.", "The gap in r²SCAN is typically 20 to 30% too narrow, by our tests."], "values": {"refractive_index_at_long_wavelengths": 1.6, "electronic_permittivity": 2.56, "refractive_index_at_589_nm": 1.61, "abbe_number": 65, "onset_of_direct_absorption_at_1_per_μm_eV": 7.09, "onset_above_band_gap_eV": 0.62, "onset_of_direct_absorption_at_10_per_μm_eV": 7.93, "direct_absorption_at_589_nm_per_μm": 0, "efficiency_of_an_ideal_solar_cell_0.5_μm_thick_by_direct_absorption_percent": 0.0}, "structure": {"cell": {"a": 9.836}, "sites": [["Rb", "8a", 0.3106, 0.3106, 0.3106], ["Sr", "8a", 0.0404, 0.0404, 0.0404], ["C", "12b", 0.3413, 0, 0.25], ["O", "12b", 0.4732, 0, 0.25], ["O", "24c", 0.0193, 0.362, 0.2772]], "relaxed_in": "r²SCAN", "starting_structure": "a calculated one from the Materials Project"}, "ground_state": {"method": "r²SCAN", "program": "dft", "energy_above_hull_meV_per_atom": 1, "magnetic_order": "none"}, "notes_on_the_results": {"notes": ["Every transition is moved up by 1.14 eV, which makes the least direct gap 6.53 eV, as in HSE06. The band gap in HSE06 is 6.47 eV, and without phonons nothing is absorbed between the two.", "The transition across r²SCAN's least direct gap, at Γ, is forbidden or nearly so: its Kane energy 2|p|²/m is under 0.01 eV. The first transition at that point whose mean Kane energy is 1 eV or more lies 1.32 eV higher.", "Direct absorption that is under 1 per μm, but can still matter in a thick piece, begins at the least direct gap of 6.53 eV.", "Up to 14 eV, the mean ε₂, smoothed, has peaks of 3.5 at 8.8 eV, 1.9 at 10.2 eV, 2.1 at 11.3 eV and 1.7 at 13.0 eV."]}, "run_times": {"this_property": ["HSE06 single point with band energies (32 atoms, 3×3×3 k-mesh, bands at 4 k-points): 89 s on 16 vCPUs (AMD EPYC).", "r²SCAN single point with independent-particle optics, 2 runs (32 atoms, 32 k-points): 42 s (1 k-point for the optics, 82 empty bands) and 7.8 min (120 empty bands) on 4 vCPUs (AMD EPYC).", "Together these used 58 vCPU-minutes."]}}